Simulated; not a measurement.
{"material": "monolayer SnSe on Sc(0001)", "family": "contacts to monolayer semiconductors", "design": {"channel": "SnSe", "contact": "Sc", "face": null}, "system": "monolayer SnSe on Sc(0001)", "channel": "SnSe", "contact": "Sc", "contact_structure": "hcp", "contact_face": "(0001)", "method": "One unstrained sheet on a slab of the contact, relaxed in r²SCAN+rVV10 by our DFT code, with 0.1 eV of Gaussian smearing, from a structure that the learned potential PET-MAD had chosen and relaxed. The Fermi level and the electrostatic potential are from r²SCAN+rVV10 single points in our DFT code. The work of separation is from r²SCAN+rVV10 single points on the whole and its two parts, in our DFT code. The free sheet's HSE06 band edges, from our DFT code, with corrections for spin–orbit coupling and the k-mesh from r²SCAN+rVV10 in VASP 6.6.1 (our patched build), are placed by the electrostatic potential at the sheet's innermost atoms. The values are the cells' weighted mean.", "check_against_measurements": {"summary": "Against published spectra of 18 monolayers on clean conductors (such as those of Bruix et al.), hole barriers were 0.20 eV off (root mean square, and 0.64 at worst), and the change from one channel to another 0.13 eV off, while three monolayer transistors' electron barriers (Xing et al. and Liu et al.) were 0.16 to 0.63 eV under the calculated ones. The change from one contact to another is much less sure: in those spectra it was 0.23 eV off, no better than predicting no change (0.20), and in devices, mostly of thicker flakes that were calculated as one sheet, it was 0.34 eV off against 0.42, a gain that rests on one laboratory's series, with only 5 of 14 large calculated changes measured at half their size or more. One more measured contact gave no result, as its relaxation didn't settle. A later comparison, with one spectrum each of MoSSe, WSSe, PtTe₂, phosphorene, arsenene and PbI₂ (such as that of Sakano et al.), was worse: their hole barriers were 0.38 eV off (0.73 for phosphorene), and a change of channel 0.41 eV, against 0.73 for predicting none. Beyond those, only the dichalcogenides of Mo and W, PtSe₂, InSe and GaSe were compared. The other properties, the metallic compounds and most of the other contacts weren't.", "properties": {"electron barrier": {"bar": "missed, with an error of 0.23 eV in a change of contact in spectra, against 0.20 for predicting no change, though it met the bar in devices and, over all the spectra, for a change of channel", "least_change_taken_as_resolved": "0.45 eV"}, "hole barrier": {"bar": "missed, with an error of 0.23 eV in a change of contact in spectra, against 0.20 for predicting no change, though it met the bar in devices and, over all the spectra, for a change of channel", "least_change_taken_as_resolved": "0.45 eV"}}, "failed": {"a barrier's change between two contacts, against spectra": "an error in a change of 0.23 eV, against a bar of 0.40 and 0.20 for predicting no change, though it beat that against devices"}}, "limits": "This is an ideal, clean and static contact to an undoped sheet, unlike a metal that is evaporated straight onto one. The free sheet's edges are moved rigidly, which leaves out the contact's screening of the gap and the mixing of their states. Barriers read from transistors can be far lower. Only pure Fe, Co and Ni have spin, and no charge density wave is looked for, though a contact's free top layer can relax into one. The sheet can shift one thin slab's work function by up to about 0.3 eV.", "caution": "Some of these results are doubtful; see the notes after them.", "definitions": "The electron barrier is the sheet's conduction edge less the Fermi level, and the hole barrier the Fermi level less its valence edge. The spacing is between the two facing planes of atoms. Each element of the sheet's lower face counts as a plane of its own, and the spacing is to the mean height of whichever lies lower. The work of separation parts the two without letting either relax.", "free_sheet": {"structure": "puckered", "lattice_A": [4.163, 4.5], "ionisation_energy_eV": 4.752, "electron_affinity_eV": 3.206}, "values": {"electron_barrier_eV": 0.803, "hole_barrier_eV": 0.742, "work_function_of_slab_underside_eV": 3.734, "vacuum_level_change_on_adding_sheet_eV": 0.873, "rigid_work_of_separation_J_per_m2": 4.264, "spacing_between_outer_planes_A": 1.854}, "cells": [{"contact_thickness": "4 planes", "contact_strains": [0.0035, -0.0217], "area_A2": 168.62, "weight": 0.5, "values": {"electron_barrier_eV": 0.824, "hole_barrier_eV": 0.722, "work_function_of_slab_underside_eV": 3.72, "vacuum_level_change_on_adding_sheet_eV": 0.844, "rigid_work_of_separation_J_per_m2": 4.316, "spacing_between_outer_planes_A": 1.869}, "largest_force_eV_per_A": 0.021, "structure_from_learned_potential": {"cell_A": [[4.163, 9.0, 0.0], [-16.653, 4.5, 0.0], [0.0, 0.0, 28.187]], "symbols": ["Sn", "Sn", "Se", "Se", "Sn", "Sn", "Se", "Se", "Sn", "Sn", "Se", "Se", "Sn", "Sn", "Se", "Se", "Sn", "Sn", "Se", "Se", "Sn", "Sn", "Se", "Se", "Sn", "Sn", "Se", "Se", "Sn", "Sn", "Se", "Se", "Sn", "Sn", "Se", "Se", "Sc", "Sc", "Sc", "Sc", "Sc", "Sc", "Sc", "Sc", "Sc", "Sc", "Sc", "Sc", "Sc", "Sc", "Sc", "Sc", "Sc", "Sc", "Sc", "Sc", "Sc", "Sc", "Sc", "Sc", "Sc", "Sc", "Sc", "Sc", "Sc", "Sc", "Sc", "Sc", "Sc", "Sc", "Sc", "Sc", "Sc", "Sc", "Sc", "Sc", "Sc", "Sc", "Sc", "Sc", "Sc", "Sc", "Sc", "Sc", "Sc", "Sc", "Sc", "Sc", "Sc", "Sc", "Sc", "Sc", "Sc", "Sc", "Sc", "Sc", "Sc", "Sc", "Sc", "Sc", "Sc", "Sc", "Sc", "Sc", "Sc", "Sc", "Sc", "Sc"], "positions_A": [[-25.896, 15.301, 17.225], [-22.796, 17.397, 19.359], [-25.133, 15.732, 19.68], [-23.106, 16.978, 16.582], [-25.722, 19.02, 19.185], [-23.629, 22.72, 20.28], [-25.578, 20.934, 21.03], [-23.068, 20.498, 16.725], [-20.784, 13.843, 17.075], [-19.102, 17.42, 19.848], [-21.188, 15.009, 19.377], [-19.205, 16.766, 16.763], [-20.781, 19.081, 17.362], [-19.677, 22.18, 19.96], [-21.864, 20.742, 20.104], [-19.816, 22.369, 16.882], [-17.848, 13.745, 17.264], [-14.434, 17.909, 19.804], [-17.269, 15.753, 20.625], [-15.831, 16.795, 16.684], [-17.642, 20.022, 17.141], [-14.614, 22.622, 20.122], [-17.452, 19.65, 19.643], [-14.516, 20.068, 16.724], [-11.811, 9.405, 17.292], [-12.078, 14.244, 19.582], [-13.178, 12.13, 20.587], [-11.459, 12.66, 16.697], [-13.67, 14.52, 17.122], [-10.996, 17.833, 19.773], [-12.716, 16.243, 21.187], [-9.726, 15.829, 16.719], [-12.841, 17.384, 17.251], [-11.256, 21.724, 19.304], [-12.61, 19.81, 20.753], [-11.022, 20.21, 16.768], [-0.037, -0.042, 14.504], [1.254, 2.921, 14.728], [-1.764, 2.679, 14.673], [-5.078, 2.402, 14.853], [-8.416, 2.392, 14.896], [2.921, 5.901, 14.824], [-0.331, 5.732, 14.835], [-3.573, 5.393, 14.819], [-6.826, 5.205, 14.777], [-10.156, 5.138, 14.679], [-13.424, 4.609, 15.197], [0.956, 8.705, 14.973], [-2.335, 8.427, 14.66], [-5.589, 8.259, 14.768], [-8.824, 7.902, 14.943], [-12.134, 7.7, 14.718], [-7.448, 10.854, 14.814], [-10.684, 10.769, 14.704], [-1.696, 0.833, 12.168], [-0.308, 3.834, 12.168], [-3.546, 3.584, 12.168], [-6.784, 3.334, 12.168], [-10.022, 3.084, 12.168], [1.079, 6.834, 12.168], [-2.159, 6.584, 12.168], [-5.397, 6.334, 12.168], [-8.635, 6.084, 12.168], [-11.873, 5.834, 12.168], [-15.111, 5.584, 12.168], [-0.771, 9.584, 12.168], [-4.009, 9.334, 12.168], [-7.247, 9.084, 12.168], [-10.485, 8.834, 12.168], [-13.723, 8.584, 12.168], [-9.097, 11.834, 12.168], [-12.335, 11.584, 12.168], [0.0, 0.0, 9.549], [1.388, 3.0, 9.549], [-1.85, 2.75, 9.549], [-5.088, 2.5, 9.549], [-8.326, 2.25, 9.549], [2.775, 6.0, 9.549], [-0.463, 5.75, 9.549], [-3.701, 5.5, 9.549], [-6.939, 5.25, 9.549], [-10.177, 5.0, 9.549], [-13.415, 4.75, 9.549], [0.925, 8.75, 9.549], [-2.313, 8.5, 9.549], [-5.551, 8.25, 9.549], [-8.789, 8.0, 9.549], [-12.027, 7.75, 9.549], [-7.401, 11.001, 9.549], [-10.639, 10.751, 9.549], [-1.696, 0.833, 7.0], [-0.308, 3.834, 7.0], [-3.546, 3.584, 7.0], [-6.784, 3.334, 7.0], [-10.022, 3.084, 7.0], [1.079, 6.834, 7.0], [-2.159, 6.584, 7.0], [-5.397, 6.334, 7.0], [-8.635, 6.084, 7.0], [-11.873, 5.834, 7.0], [-15.111, 5.584, 7.0], [-0.771, 9.584, 7.0], [-4.009, 9.334, 7.0], [-7.247, 9.084, 7.0], [-10.485, 8.834, 7.0], [-13.723, 8.584, 7.0], [-9.097, 11.834, 7.0], [-12.335, 11.584, 7.0]]}, "structure_after_dft": {"cell_A": [[4.163, 9.0, 0.0], [-16.653, 4.5, 0.0], [0.0, 0.0, 28.187]], "symbols": ["Sn", "Sn", "Se", "Se", "Sn", "Sn", "Se", "Se", "Sn", "Sn", "Se", "Se", "Sn", "Sn", "Se", "Se", "Sn", "Sn", "Se", "Se", "Sn", "Sn", "Se", "Se", "Sn", "Sn", "Se", "Se", "Sn", "Sn", "Se", "Se", "Sn", "Sn", "Se", "Se", "Sc", "Sc", "Sc", "Sc", "Sc", "Sc", "Sc", "Sc", "Sc", "Sc", "Sc", "Sc", "Sc", "Sc", "Sc", "Sc", "Sc", "Sc", "Sc", "Sc", "Sc", "Sc", "Sc", "Sc", "Sc", "Sc", "Sc", "Sc", "Sc", "Sc", "Sc", "Sc", "Sc", "Sc", "Sc", "Sc", "Sc", "Sc", "Sc", "Sc", "Sc", "Sc", "Sc", "Sc", "Sc", "Sc", "Sc", "Sc", "Sc", "Sc", "Sc", "Sc", "Sc", "Sc", "Sc", "Sc", "Sc", "Sc", "Sc", "Sc", "Sc", "Sc", "Sc", "Sc", "Sc", "Sc", "Sc", "Sc", "Sc", "Sc", "Sc", "Sc"], "positions_A": [[-25.843, 15.142, 17.232], [-22.386, 17.391, 19.363], [-25.411, 15.689, 19.71], [-23.017, 16.806, 16.579], [-25.767, 18.302, 18.851], [-23.592, 22.288, 20.157], [-25.11, 20.036, 20.665], [-23.353, 20.221, 16.691], [-20.771, 13.723, 17.037], [-19.412, 17.931, 20.441], [-21.48, 14.744, 19.387], [-19.332, 16.596, 16.61], [-20.602, 19.03, 17.586], [-19.197, 22.032, 20.808], [-21.292, 20.871, 19.66], [-19.778, 22.273, 16.669], [-17.84, 13.734, 17.324], [-14.135, 17.719, 19.721], [-17.566, 16.164, 20.155], [-15.859, 16.781, 16.684], [-17.628, 19.915, 17.258], [-14.646, 22.837, 20.118], [-17.595, 19.933, 19.959], [-14.482, 20.081, 16.702], [-11.811, 9.279, 17.262], [-12.032, 13.943, 19.479], [-13.078, 11.789, 20.439], [-11.519, 12.526, 16.679], [-13.805, 14.446, 17.164], [-10.75, 17.508, 19.86], [-12.582, 15.957, 21.146], [-9.957, 16.034, 16.734], [-12.548, 17.152, 17.149], [-11.248, 21.511, 19.429], [-12.428, 19.454, 20.846], [-11.029, 20.183, 16.809], [-0.013, -0.041, 14.52], [1.296, 2.925, 14.55], [-1.78, 2.658, 14.705], [-5.059, 2.355, 14.858], [-8.481, 2.24, 14.758], [2.906, 5.923, 14.82], [-0.34, 5.679, 14.831], [-3.61, 5.376, 14.859], [-6.851, 5.211, 14.92], [-10.15, 5.029, 14.694], [-13.253, 4.608, 15.807], [0.941, 8.644, 15.006], [-2.313, 8.388, 14.641], [-5.591, 8.214, 14.664], [-9.018, 7.901, 14.957], [-12.217, 7.67, 14.645], [-7.481, 10.867, 14.733], [-10.696, 10.762, 14.7], [-1.696, 0.833, 12.151], [-0.308, 3.834, 12.151], [-3.546, 3.584, 12.151], [-6.784, 3.334, 12.151], [-10.022, 3.084, 12.151], [1.079, 6.834, 12.151], [-2.159, 6.584, 12.151], [-5.397, 6.334, 12.151], [-8.635, 6.084, 12.151], [-11.873, 5.834, 12.151], [-15.111, 5.584, 12.151], [-0.771, 9.584, 12.151], [-4.009, 9.334, 12.151], [-7.247, 9.084, 12.151], [-10.485, 8.834, 12.151], [-13.723, 8.584, 12.151], [-9.097, 11.834, 12.151], [-12.335, 11.584, 12.151], [0.0, 0.0, 9.556], [1.388, 3.0, 9.556], [-1.85, 2.75, 9.556], [-5.088, 2.5, 9.556], [-8.326, 2.25, 9.556], [2.775, 6.0, 9.556], [-0.463, 5.75, 9.556], [-3.701, 5.5, 9.556], [-6.939, 5.25, 9.556], [-10.177, 5.0, 9.556], [-13.415, 4.75, 9.556], [0.925, 8.75, 9.556], [-2.313, 8.5, 9.556], [-5.551, 8.25, 9.556], [-8.789, 8.0, 9.556], [-12.027, 7.75, 9.556], [-7.401, 11.001, 9.556], [-10.639, 10.751, 9.556], [-1.696, 0.833, 7.011], [-0.308, 3.834, 7.011], [-3.546, 3.584, 7.011], [-6.784, 3.334, 7.011], [-10.022, 3.084, 7.011], [1.079, 6.834, 7.011], [-2.159, 6.584, 7.011], [-5.397, 6.334, 7.011], [-8.635, 6.084, 7.011], [-11.873, 5.834, 7.011], [-15.111, 5.584, 7.011], [-0.771, 9.584, 7.011], [-4.009, 9.334, 7.011], [-7.247, 9.084, 7.011], [-10.485, 8.834, 7.011], [-13.723, 8.584, 7.011], [-9.097, 11.834, 7.011], [-12.335, 11.584, 7.011]]}}, {"contact_thickness": "5 planes", "contact_strains": [0.0035, -0.0217], "area_A2": 168.62, "weight": 0.5, "values": {"electron_barrier_eV": 0.783, "hole_barrier_eV": 0.762, "work_function_of_slab_underside_eV": 3.748, "vacuum_level_change_on_adding_sheet_eV": 0.902, "rigid_work_of_separation_J_per_m2": 4.212, "spacing_between_outer_planes_A": 1.838}, "largest_force_eV_per_A": 0.029, "structure_from_learned_potential": {"cell_A": [[4.163, 9.0, 0.0], [-16.653, 4.5, 0.0], [0.0, 0.0, 30.883]], "symbols": ["Sn", "Sn", "Se", "Se", "Sn", "Sn", "Se", "Se", "Sn", "Sn", "Se", "Se", "Sn", "Sn", "Se", "Se", "Sn", "Sn", "Se", "Se", "Sn", "Sn", "Se", "Se", "Sn", "Sn", "Se", "Se", "Sn", "Sn", "Se", "Se", "Sn", "Sn", "Se", "Se", "Sc", "Sc", "Sc", "Sc", "Sc", "Sc", "Sc", "Sc", "Sc", "Sc", "Sc", "Sc", "Sc", "Sc", "Sc", "Sc", "Sc", "Sc", "Sc", "Sc", "Sc", "Sc", "Sc", "Sc", "Sc", "Sc", "Sc", "Sc", "Sc", "Sc", "Sc", "Sc", "Sc", "Sc", "Sc", "Sc", "Sc", "Sc", "Sc", "Sc", "Sc", "Sc", "Sc", "Sc", "Sc", "Sc", "Sc", "Sc", "Sc", "Sc", "Sc", "Sc", "Sc", "Sc", "Sc", "Sc", "Sc", "Sc", "Sc", "Sc", "Sc", "Sc", "Sc", "Sc", "Sc", "Sc", "Sc", "Sc", "Sc", "Sc", "Sc", "Sc", "Sc", "Sc", "Sc", "Sc", "Sc", "Sc", "Sc", "Sc", "Sc", "Sc", "Sc", "Sc", "Sc", "Sc", "Sc", "Sc", "Sc", "Sc"], "positions_A": [[-25.812, 15.425, 19.829], [-22.717, 17.37, 21.945], [-24.994, 15.678, 22.312], [-22.848, 16.871, 19.192], [-25.59, 18.877, 21.482], [-23.457, 22.633, 22.815], [-25.262, 20.666, 23.41], [-23.039, 20.428, 19.36], [-20.58, 13.836, 19.9], [-18.96, 17.129, 22.208], [-21.016, 15.245, 22.188], [-19.193, 16.824, 19.283], [-20.645, 19.256, 20.49], [-19.356, 22.284, 22.297], [-21.466, 20.734, 22.674], [-19.777, 22.448, 19.356], [-17.654, 13.739, 20.256], [-14.29, 17.633, 22.442], [-17.06, 15.394, 22.384], [-15.781, 16.818, 19.277], [-17.675, 20.118, 20.005], [-14.848, 21.586, 22.774], [-16.714, 19.546, 22.357], [-14.474, 20.03, 19.236], [-11.65, 9.398, 19.9], [-11.86, 14.128, 22.195], [-12.876, 11.88, 23.03], [-11.389, 12.719, 19.3], [-13.612, 14.525, 19.827], [-10.73, 17.769, 22.494], [-12.36, 16.11, 23.883], [-9.739, 16.016, 19.342], [-12.577, 17.306, 19.91], [-11.1, 21.537, 21.936], [-12.771, 19.784, 23.374], [-10.936, 20.162, 19.409], [-0.063, -0.037, 17.143], [1.287, 2.915, 17.278], [-1.716, 2.685, 17.345], [-5.028, 2.423, 17.508], [-8.394, 2.312, 17.543], [2.96, 5.871, 17.444], [-0.274, 5.704, 17.471], [-3.61, 5.423, 17.504], [-6.84, 5.294, 17.496], [-10.173, 5.121, 17.334], [-13.485, 4.708, 17.734], [0.988, 8.723, 17.741], [-2.246, 8.479, 17.397], [-5.489, 8.287, 17.45], [-8.868, 7.966, 17.536], [-12.106, 7.711, 17.341], [-7.442, 10.95, 17.393], [-10.66, 10.796, 17.341], [-1.696, 0.833, 14.819], [-0.308, 3.834, 14.819], [-3.546, 3.584, 14.819], [-6.784, 3.334, 14.819], [-10.022, 3.084, 14.819], [1.079, 6.834, 14.819], [-2.159, 6.584, 14.819], [-5.397, 6.334, 14.819], [-8.635, 6.084, 14.819], [-11.873, 5.834, 14.819], [-15.111, 5.584, 14.819], [-0.771, 9.584, 14.819], [-4.009, 9.334, 14.819], [-7.247, 9.084, 14.819], [-10.485, 8.834, 14.819], [-13.723, 8.584, 14.819], [-9.097, 11.834, 14.819], [-12.335, 11.584, 14.819], [0.0, 0.0, 12.18], [1.388, 3.0, 12.18], [-1.85, 2.75, 12.18], [-5.088, 2.5, 12.18], [-8.326, 2.25, 12.18], [2.775, 6.0, 12.18], [-0.463, 5.75, 12.18], [-3.701, 5.5, 12.18], [-6.939, 5.25, 12.18], [-10.177, 5.0, 12.18], [-13.415, 4.75, 12.18], [0.925, 8.75, 12.18], [-2.313, 8.5, 12.18], [-5.551, 8.25, 12.18], [-8.789, 8.0, 12.18], [-12.027, 7.75, 12.18], [-7.401, 11.001, 12.18], [-10.639, 10.751, 12.18], [-1.696, 0.833, 9.544], [-0.308, 3.834, 9.544], [-3.546, 3.584, 9.544], [-6.784, 3.334, 9.544], [-10.022, 3.084, 9.544], [1.079, 6.834, 9.544], [-2.159, 6.584, 9.544], [-5.397, 6.334, 9.544], [-8.635, 6.084, 9.544], [-11.873, 5.834, 9.544], [-15.111, 5.584, 9.544], [-0.771, 9.584, 9.544], [-4.009, 9.334, 9.544], [-7.247, 9.084, 9.544], [-10.485, 8.834, 9.544], [-13.723, 8.584, 9.544], [-9.097, 11.834, 9.544], [-12.335, 11.584, 9.544], [0.0, 0.0, 7.0], [1.388, 3.0, 7.0], [-1.85, 2.75, 7.0], [-5.088, 2.5, 7.0], [-8.326, 2.25, 7.0], [2.775, 6.0, 7.0], [-0.463, 5.75, 7.0], [-3.701, 5.5, 7.0], [-6.939, 5.25, 7.0], [-10.177, 5.0, 7.0], [-13.415, 4.75, 7.0], [0.925, 8.75, 7.0], [-2.313, 8.5, 7.0], [-5.551, 8.25, 7.0], [-8.789, 8.0, 7.0], [-12.027, 7.75, 7.0], [-7.401, 11.001, 7.0], [-10.639, 10.751, 7.0]]}, "structure_after_dft": {"cell_A": [[4.163, 9.0, 0.0], [-16.653, 4.5, 0.0], [0.0, 0.0, 30.883]], "symbols": ["Sn", "Sn", "Se", "Se", "Sn", "Sn", "Se", "Se", "Sn", "Sn", "Se", "Se", "Sn", "Sn", "Se", "Se", "Sn", "Sn", "Se", "Se", "Sn", "Sn", "Se", "Se", "Sn", "Sn", "Se", "Se", "Sn", "Sn", "Se", "Se", "Sn", "Sn", "Se", "Se", "Sc", "Sc", "Sc", "Sc", "Sc", "Sc", "Sc", "Sc", "Sc", "Sc", "Sc", "Sc", "Sc", "Sc", "Sc", "Sc", "Sc", "Sc", "Sc", "Sc", "Sc", "Sc", "Sc", "Sc", "Sc", "Sc", "Sc", "Sc", "Sc", "Sc", "Sc", "Sc", "Sc", "Sc", "Sc", "Sc", "Sc", "Sc", "Sc", "Sc", "Sc", "Sc", "Sc", "Sc", "Sc", "Sc", "Sc", "Sc", "Sc", "Sc", "Sc", "Sc", "Sc", "Sc", "Sc", "Sc", "Sc", "Sc", "Sc", "Sc", "Sc", "Sc", "Sc", "Sc", "Sc", "Sc", "Sc", "Sc", "Sc", "Sc", "Sc", "Sc", "Sc", "Sc", "Sc", "Sc", "Sc", "Sc", "Sc", "Sc", "Sc", "Sc", "Sc", "Sc", "Sc", "Sc", "Sc", "Sc", "Sc", "Sc"], "positions_A": [[-25.787, 15.295, 19.761], [-22.888, 17.217, 21.84], [-25.009, 15.331, 22.245], [-22.799, 16.804, 19.126], [-25.905, 18.474, 21.361], [-23.727, 22.434, 22.8], [-25.395, 20.256, 23.183], [-22.878, 20.255, 19.299], [-20.502, 13.846, 19.9], [-18.894, 17.054, 22.036], [-21.002, 15.273, 22.142], [-19.247, 16.962, 19.204], [-20.719, 19.382, 21.168], [-19.248, 22.036, 22.682], [-21.442, 20.666, 23.325], [-19.793, 22.378, 19.147], [-17.558, 13.671, 20.203], [-14.704, 17.241, 22.072], [-16.92, 15.407, 22.398], [-15.826, 16.986, 19.172], [-17.906, 20.314, 20.229], [-14.801, 21.366, 22.695], [-16.608, 19.338, 22.364], [-14.569, 20.182, 19.09], [-11.577, 9.212, 19.845], [-12.132, 13.791, 22.14], [-12.978, 11.482, 23.067], [-11.601, 12.446, 19.235], [-13.861, 14.286, 19.809], [-11.033, 17.39, 22.517], [-12.789, 15.766, 23.768], [-9.797, 15.865, 19.293], [-12.504, 16.902, 19.831], [-11.224, 21.194, 22.014], [-12.926, 19.47, 23.268], [-11.03, 19.994, 19.372], [-0.04, -0.049, 17.091], [1.338, 2.877, 17.142], [-1.767, 2.628, 17.308], [-5.073, 2.364, 17.509], [-8.403, 2.24, 17.436], [2.96, 5.918, 17.377], [-0.317, 5.579, 17.503], [-3.735, 5.45, 17.459], [-6.933, 5.312, 17.376], [-10.236, 5.038, 17.225], [-13.503, 4.563, 17.933], [0.931, 8.592, 17.637], [-2.299, 8.517, 17.237], [-5.517, 8.211, 17.35], [-8.947, 7.942, 17.362], [-12.13, 7.649, 17.314], [-7.443, 10.935, 17.299], [-10.686, 10.708, 17.237], [-1.696, 0.833, 14.762], [-0.308, 3.834, 14.762], [-3.546, 3.584, 14.762], [-6.784, 3.334, 14.762], [-10.022, 3.084, 14.762], [1.079, 6.834, 14.762], [-2.159, 6.584, 14.762], [-5.397, 6.334, 14.762], [-8.635, 6.084, 14.762], [-11.873, 5.834, 14.762], [-15.111, 5.584, 14.762], [-0.771, 9.584, 14.762], [-4.009, 9.334, 14.762], [-7.247, 9.084, 14.762], [-10.485, 8.834, 14.762], [-13.723, 8.584, 14.762], [-9.097, 11.834, 14.762], [-12.335, 11.584, 14.762], [0.0, 0.0, 12.18], [1.388, 3.0, 12.18], [-1.85, 2.75, 12.18], [-5.088, 2.5, 12.18], [-8.326, 2.25, 12.18], [2.775, 6.0, 12.18], [-0.463, 5.75, 12.18], [-3.701, 5.5, 12.18], [-6.939, 5.25, 12.18], [-10.177, 5.0, 12.18], [-13.415, 4.75, 12.18], [0.925, 8.75, 12.18], [-2.313, 8.5, 12.18], [-5.551, 8.25, 12.18], [-8.789, 8.0, 12.18], [-12.027, 7.75, 12.18], [-7.401, 11.001, 12.18], [-10.639, 10.751, 12.18], [-1.696, 0.833, 9.552], [-0.308, 3.834, 9.552], [-3.546, 3.584, 9.552], [-6.784, 3.334, 9.552], [-10.022, 3.084, 9.552], [1.079, 6.834, 9.552], [-2.159, 6.584, 9.552], [-5.397, 6.334, 9.552], [-8.635, 6.084, 9.552], [-11.873, 5.834, 9.552], [-15.111, 5.584, 9.552], [-0.771, 9.584, 9.552], [-4.009, 9.334, 9.552], [-7.247, 9.084, 9.552], [-10.485, 8.834, 9.552], [-13.723, 8.584, 9.552], [-9.097, 11.834, 9.552], [-12.335, 11.584, 9.552], [0.0, 0.0, 6.997], [1.388, 3.0, 6.997], [-1.85, 2.75, 6.997], [-5.088, 2.5, 6.997], [-8.326, 2.25, 6.997], [2.775, 6.0, 6.997], [-0.463, 5.75, 6.997], [-3.701, 5.5, 6.997], [-6.939, 5.25, 6.997], [-10.177, 5.0, 6.997], [-13.415, 4.75, 6.997], [0.925, 8.75, 6.997], [-2.313, 8.5, 6.997], [-5.551, 8.25, 6.997], [-8.789, 8.0, 6.997], [-12.027, 7.75, 6.997], [-7.401, 11.001, 6.997], [-10.639, 10.751, 6.997]]}}], "notes_on_the_results": {"notes": ["in the first cell, the contact's top atoms have rearranged, by up to 1.01 Å over the learned potential's relaxation and DFT's, while the slab's underside was held flat, so the barriers and the step in the vacuum level include any change that this makes in the contact", "in the first cell, the atoms of the sheet's second plane, which is its lowest when free, lie from 2.22 to 4.04 Å over the contact's top plane, and the barriers are means over places that differ by up to 0.51 eV", "in the second cell, the contact's top atoms have rearranged, by up to 0.57 Å over the learned potential's relaxation and DFT's, while the slab's underside was held flat, so the barriers and the step in the vacuum level include any change that this makes in the contact", "in the second cell, the atoms of the sheet's second plane, which is its lowest when free, lie from 2.38 to 3.98 Å over the contact's top plane, and the barriers are means over places that differ by up to 0.37 eV", "a bond in the sheet has changed by over 10%, so the barriers only say where the free sheet's edges would lie"]}, "run_times": ["starting structure from the learned potential PET-MAD, 2 runs (108 to 126 atoms): 108 to 153 s each on 16 vCPUs (AMD EPYC).", "r²SCAN+rVV10 relaxation in our DFT code, 3 runs (108 to 126 atoms): 728 to 2,473 s each on 60 vCPUs (AMD EPYC).", "r²SCAN+rVV10 single point in our DFT code, 2 runs (108 to 126 atoms): 257 to 508 s each on 60 vCPUs (AMD EPYC).", "r²SCAN+rVV10 single points on the whole and its two parts in our DFT code, 2 runs (108 to 126 atoms): 269 to 356 s each on 60 vCPUs (AMD EPYC)."]}